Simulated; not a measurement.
{"formula": "Ca2Cu2Zn3", "space_group": "C2/m", "property": "plasma frequency and Fermi velocity", "method": {"name": "r²SCAN", "program": "The DFT code and BoltzTraP2 26.3.1", "known_error": "In our tests on 28 metals, its plasma frequencies missed the measured ones by 13% in the median and were mostly too high, most of all in the magnets Fe and FeSn, at 1.7 and 2.6 times the measured."}, "notes": ["BoltzTraP2 interpolated the bands from 3186 irreducible k-points. The sums over the Fermi surface are at 300 K, without spin–orbit coupling. The plasma frequency is Drude's, unscreened. All electrons are taken to have one mean free path λ, which isn't calculated. Correlations that make electrons heavier are left out."], "structure": {"cell": {"a": 10.375, "b": 4.071, "c": 7.106, "beta": 118.39}, "sites": [["Ca", "4i", 0.3638, 0, 0.236], ["Cu", "4i", 0.3723, 0, 0.8039], ["Zn", "2a", 0, 0, 0], ["Zn", "4i", 0.1534, 0, 0.4303]], "relaxed_in": "r²SCAN", "starting_structure": "a calculated one from the Alexandria database"}, "values": {"plasma_frequency_eV": 5.49, "rms_fermi_velocity_1e5_m_per_s": 6.95, "resistivity_times_mean_free_path_1e-16_ohm_m2": 12.4, "lowest_plasma_frequency_eV": 4.05, "highest_plasma_frequency_eV": 6.28, "resistivity_times_mean_free_path_along_best_axis_1e-16_ohm_m2": 9.83, "resistivity_times_mean_free_path_along_worst_axis_1e-16_ohm_m2": 18.1}, "ground_state": {"method": "r²SCAN", "program": "dft", "energy_above_hull_meV_per_atom": 13, "magnetic_order": "none"}, "notes_on_the_results": {"notes": ["The plasma frequency is 6.28 eV along b, 5.87 at 15° from the normal to the ab plane and 4.05 at 15° from a, with a root mean square of 5.49. On their own k-mesh, these sums have 0.45 states per eV and atom at the Fermi level.", "The resistivity times λ is 9.83 × 10⁻¹⁶ Ω m² along b, 11.7 at 15° from the normal to the ab plane and 18.1 at 15° from a, with a harmonic mean of 12.4."]}, "run_times": {"this_property": ["r²SCAN single point with band energies, 8 runs (7 atoms, 360 k-points): from 9 s (bands at 176 k-points) to 24 s (bands at 1,593 k-points) on 16 vCPUs (AMD EPYC), summing to 2.3 min.", "BoltzTraP2, band interpolation and Boltzmann transport, 3 runs (7 atoms, 5 bands): from 8 s (176 irreducible k-points) to 11 s (1,183 irreducible k-points) on 4 vCPUs (AMD EPYC), summing to 27 s.", "BoltzTraP2, band interpolation and Boltzmann transport (7 atoms, 5 bands, 3,186 irreducible k-points): 31 s on 32 vCPUs (Intel Xeon).", "Together these used 55 vCPU-minutes."]}}